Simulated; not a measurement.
{"formula": "LuOsB2", "space_group": "Pnma", "property": "Bader charges", "method": {"name": "r²SCAN, with Bader's analysis of the density", "program": "our DFT code", "known_error": "In our tests on over 100 crystals, our DFT code's and VASP's mean charges of an element differed by 0.01 e in the median, and by about 0.3 e at most, in perchlorates, where our DFT code's match a calculation with all the electrons."}, "notes": ["A Bader charge is not an oxidation state: in a salt it's usually smaller, and in an alloy it also counts how the atoms share the space.", "Our own script averages the atoms' charges, and gives any maximum of the density on a bond between two like atoms of a non-metal or metalloid to those atoms.", "Electrons between the atoms, as in an electride, count as an atom's unless the density has a maximum there.", "The values leave out spin–orbit coupling."], "structure": {"cell": {"a": 5.778, "b": 5.244, "c": 6.282}, "sites": [["Lu", "4c", 0.01, 0.25, 0.1676], ["Os", "4c", 0.1769, 0.25, 0.6801], ["B", "8d", 0.1413, 0.5814, 0.4627]], "relaxed_in": "r²SCAN", "starting_structure": "a calculated one from the Materials Project"}, "values": {"mean_charges_e": {"Lu": 1.65, "Os": -0.58, "B": -0.54}, "mean_basin_volumes_Å3": {"Lu": 12.4, "Os": 17.9, "B": 8.6}}, "ground_state": {"method": "r²SCAN", "program": "our DFT code", "energy_above_hull_meV_per_atom": 0, "magnetic_order": "none"}, "run_times": {"this_property": ["Our DFT code, r²SCAN single point with Bader charges (16 atoms, 490 k-points): 23 s on 16 vCPUs (AMD EPYC)."]}}